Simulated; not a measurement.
{"material": "amorphous SiO₂/largely crystalline HfO₂ with an oxide layer of 50% Na and 50% Ti", "family": "dipole layers between amorphous silica and largely crystalline hafnia", "design": {"dopant": "Ti", "codopant": "Na", "share": 50}, "added_cations_1e14_per_cm2": {"Na": 3.63, "Ti": 3.63}, "method": "Learned potentials made this structure. NEP89 quenched the two films, and PET-MAD relaxed them, and then, with every mass set to 25 u, melted the middle of the stack at 5000 K, held it at 3200 K for 4.5 ps, cooled it to 1400 K in 9 ps and then to 100 K, and relaxed it. r²SCAN at 500 eV (PAW, Γ point, dipole correction) then relaxed it for up to 12 steps, towards 0.12 eV/Å. Atoms tagged 0 stayed where the potentials put them, and those tagged 2 moved as one body. The undoped stacks' and crystalline oxides' values were calculated beforehand in the DFT code, with the same PAW files. A threshold shift is the vacuum step of a blank, which is the same stack with a layer of HfO₂, less this stack's.", "check_against_measurements": "This method missed its check: for six elements, differences between mean shifts were 0.32 V off, where 0.25 was allowed and predicting no change gives 0.44. That supports a large change's direction, and not its size. The other quantities are unchecked. No measured shift was compared for Na. Measured with Ti alone, in other stacks: about +0.25 V for 1 nm of its oxide (Maeng et al., Applied Physics Letters 96, 082905, 2010).", "limits": "There is no silicon channel, gate metal or fixed charge, and the layer was put at the interface by hand. The potentials have no explicit long-range electrostatics. PET-MAD's energies favour large dipoles more than r²SCAN's do, so it probably exaggerates differences between layers. The slab's free faces can set its gap. The melt's height is fixed by an assumed volume for each oxide, which the added thickness mostly repeats.", "note": "This is one small glass. Its step scatters from glass to glass by 0.6 to 1.2 V, depending on the layer, so only the mean of many is a prediction. A state's shares are as the DFT code divides it among the atoms, and another division would give other shares.", "zero_of_the_shifts": "The blank only adds HfO₂ to HfO₂, which should shift nothing, yet its vacuum step lies 0.26 ± 0.05 V from that of the stack with no layer, for an unknown cause. So the zero of these shifts is unsure by about that much, and those from the blank were mostly more negative than the measured ones.", "threshold_shift_of_all_cells_V": {"mean": -0.97, "standard_error": 0.075, "cells": 127, "mean_from_the_stack_with_no_layer": -0.704}, "r2SCAN": {"vacuum_step_hafnia_less_silica_eV": -0.891, "slab_gap_eV": 3.038, "highest_filled_state_shares": {"O": 0.94, "Si": 0.0, "Hf": 0.06, "Ti": 0.0, "Na": 0.0}, "lowest_empty_state_shares": {"O": 0.21, "Si": 0.01, "Hf": 0.03, "Ti": 0.75, "Na": 0.0}, "threshold_shift_V": -0.749, "largest_force_left_eV_per_angstrom": 0.079, "dopants": {"Na": {"effective_coordination_number": 4.12, "oxygen_bond_angstrom": 2.386, "share_of_its_oxygens_on_Si": 0.39, "share_of_its_oxygens_on_Hf": 0.72}, "Ti": {"effective_coordination_number": 4.17, "oxygen_bond_angstrom": 1.843, "share_of_its_oxygens_on_Si": 0.21, "share_of_its_oxygens_on_Hf": 0.57}}, "Si_O_Si_bridges": 45, "oxygens_on_one_Si": 6, "O_O_bonds": 0}, "HSE06_on_that_structure": {"vacuum_step_hafnia_less_silica_eV": -0.973, "slab_gap_eV": 4.299}, "structure_from_the_learned_potentials": {"cell_angstrom": [10.5, 10.5, 28.0], "elements": "O O Si O Si O Si O O O O Si O Si O O Si O O O O O O Si O O O O Si O O O Si Si Si O O Si O O Si O Si O O Si Si O O Si O Si Si O Si Si O O O O O O O O O O O Si O O Si Si O O Hf Hf O O O Hf Hf O O O O Hf Hf O Hf O Hf Hf O O O O O O O Hf Hf O O O O O O O O O Hf Hf O O O Hf Hf O O Hf O Hf O O O O Hf O Hf Hf O Hf Hf O O O O O Hf O Hf O O O Ti Ti Na Na Ti O O O Ti O Na O O O Na O O O", "tags": "000011001110110101010000001100001000010110110011101011110100011001001010111221221112122122212111212211112111122112121222212221112221122212121221111111111111111111", "positions_angstrom": [[2.664, 7.051, 7.233], [5.564, 3.476, 7.704], [6.219, 0.589, 6.734], [2.446, 10.055, 8.644], [4.23, 3.945, 11.595], [6.467, 9.706, 9.591], [6.163, 3.412, 6.204], [1.375, 8.033, 5.2], [5.097, 7.973, 17.083], [7.132, 6.961, 9.919], [8.269, 8.887, 11.202], [8.824, 4.387, 7.022], [4.735, 5.5, 11.739], [6.612, 2.122, 12.061], [7.292, 1.156, 7.846], [1.241, 5.334, 10.262], [5.41, 6.345, 5.71], [4.086, 7.016, 9.636], [6.736, 7.254, 5.401], [0.14, 9.72, 10.007], [0.376, 8.959, 7.452], [8.032, 5.595, 7.702], [9.531, 3.603, 8.262], [0.558, 3.048, 8.284], [3.46, 4.846, 8.283], [6.916, 9.828, 6.0], [5.25, 3.052, 12.49], [6.33, 1.63, 10.505], [0.179, 8.973, 5.853], [4.008, 6.889, 5.016], [3.392, 2.081, 8.305], [5.607, 4.732, 5.387], [1.207, 3.923, 11.039], [7.649, 8.38, 6.192], [3.836, 6.4, 8.16], [9.908, 4.815, 5.881], [5.872, 1.86, 5.737], [9.365, 10.09, 10.913], [5.21, 6.528, 7.309], [1.543, 7.738, 9.491], [9.077, 3.779, 12.917], [7.77, 8.082, 7.802], [4.296, 7.021, 11.251], [9.657, 6.747, 9.379], [9.162, 8.438, 5.554], [3.307, 0.58, 7.682], [8.206, 6.83, 8.701], [9.844, 0.118, 12.351], [10.445, 3.869, 12.035], [0.934, 4.253, 5.776], [2.626, 3.76, 11.853], [4.21, 3.451, 8.568], [7.145, 0.712, 9.448], [1.138, 8.886, 13.761], [1.126, 9.162, 8.864], [6.823, 8.464, 10.573], [0.987, 2.714, 5.154], [4.578, 3.506, 10.109], [1.383, 4.032, 7.305], [1.86, 5.415, 5.143], [4.829, 0.07, 7.43], [1.076, 2.861, 9.81], [8.65, 0.718, 10.018], [2.594, 0.757, 6.227], [7.766, 3.491, 6.222], [7.923, 3.136, 11.931], [0.278, 0.039, 5.347], [2.464, 6.873, 5.613], [5.574, 8.029, 11.528], [0.528, 1.597, 7.536], [0.52, 6.775, 10.271], [1.073, 1.298, 6.006], [4.86, 4.86, 16.988], [9.7, 5.311, 16.749], [1.866, 5.198, 19.194], [2.476, 8.7, 22.563], [1.006, 8.703, 21.169], [2.795, 3.475, 18.844], [8.976, 8.712, 20.962], [2.478, 1.698, 22.562], [4.003, 8.621, 18.813], [2.339, 10.171, 19.244], [9.986, 9.926, 18.871], [1.33, 10.452, 22.984], [5.234, 3.058, 19.412], [2.477, 5.196, 22.56], [10.394, 3.45, 21.447], [4.618, 1.977, 17.185], [7.731, 5.202, 22.547], [3.775, 6.949, 22.933], [5.14, 6.951, 21.457], [3.48, 1.392, 18.911], [3.774, 10.45, 22.938], [3.355, 10.392, 14.955], [5.66, 8.61, 14.603], [1.992, 1.584, 17.378], [8.977, 1.701, 20.965], [7.554, 0.981, 18.425], [1.009, 5.199, 21.164], [5.138, 10.451, 21.46], [3.335, 3.652, 16.824], [0.398, 6.086, 14.288], [9.345, 3.138, 14.372], [5.133, 6.986, 19.385], [3.722, 8.705, 20.977], [2.748, 8.956, 17.184], [0.024, 0.528, 15.133], [1.901, 5.168, 17.11], [2.473, 7.183, 19.075], [6.252, 8.702, 21.164], [5.141, 3.45, 21.457], [8.3, 4.634, 15.441], [0.054, 6.842, 19.323], [6.254, 1.699, 21.17], [7.189, 3.125, 16.067], [10.396, 6.951, 21.446], [8.06, 9.528, 18.675], [9.027, 6.954, 22.915], [6.584, 10.449, 22.982], [7.729, 8.702, 22.549], [8.98, 5.203, 20.962], [1.075, 8.633, 18.491], [1.33, 3.451, 22.984], [9.026, 10.454, 22.925], [3.726, 1.698, 20.976], [4.959, 10.4, 19.261], [3.832, 8.524, 15.512], [0.039, 4.039, 19.234], [7.732, 1.7, 22.553], [10.392, 10.454, 21.45], [3.774, 3.446, 22.933], [1.934, 1.107, 15.504], [9.071, 5.522, 18.734], [6.254, 5.202, 21.163], [6.585, 3.454, 22.978], [1.333, 6.948, 22.978], [0.387, 7.873, 16.75], [9.025, 3.452, 22.918], [6.096, 6.249, 17.778], [3.726, 5.197, 20.976], [6.463, 2.619, 17.951], [1.008, 1.702, 21.168], [6.586, 6.953, 22.976], [7.673, 9.304, 16.787], [7.212, 8.233, 15.377], [1.486, 7.22, 13.238], [8.149, 1.317, 14.99], [10.309, 1.778, 18.472], [0.915, 6.352, 15.983], [0.276, 7.173, 11.802], [8.618, 8.739, 14.311], [2.586, 7.036, 15.008], [10.071, 9.746, 13.932], [8.326, 5.15, 13.44], [4.978, 1.523, 14.491], [7.853, 7.226, 18.588], [3.031, 7.365, 12.166], [6.782, 1.079, 13.214], [7.034, 5.465, 11.686], [7.168, 6.394, 15.88], [7.35, 4.56, 18.296], [2.778, 2.83, 15.07]]}, "structure_after_r2SCAN": {"cell_angstrom": [10.5, 10.5, 28.0], "elements": "O O Si O Si O Si O O O O Si O Si O O Si O O O O O O Si O O O O Si O O O Si Si Si O O Si O O Si O Si O O Si Si O O Si O Si Si O Si Si O O O O O O O O O O O Si O O Si Si O O Hf Hf O O O Hf Hf O O O O Hf Hf O Hf O Hf Hf O O O O O O O Hf Hf O O O O O O O O O Hf Hf O O O Hf Hf O O Hf O Hf O O O O Hf O Hf Hf O Hf Hf O O O O O Hf O Hf O O O Ti Ti Na Na Ti O O O Ti O Na O O O Na O O O", "tags": "000011001110110101010000001100001000010110110011101011110100011001001010111221221112122122212111212211112111122112121222212221112221122212121221111111111111111111", "positions_angstrom": [[2.664, 7.051, 7.233], [5.564, 3.476, 7.704], [6.219, 0.589, 6.734], [2.446, 10.055, 8.644], [4.261, 3.989, 11.581], [6.485, 9.776, 9.616], [6.163, 3.412, 6.204], [1.375, 8.033, 5.2], [5.255, 8.093, 17.033], [7.16, 7.01, 9.93], [8.295, 8.951, 11.209], [8.824, 4.387, 7.022], [4.755, 5.547, 11.709], [6.686, 2.236, 12.052], [7.292, 1.156, 7.846], [1.267, 5.358, 10.235], [5.41, 6.345, 5.71], [4.107, 7.052, 9.609], [6.736, 7.254, 5.401], [0.153, 9.739, 10.003], [0.376, 8.959, 7.452], [8.032, 5.595, 7.702], [9.531, 3.603, 8.262], [0.558, 3.048, 8.284], [3.46, 4.846, 8.283], [6.916, 9.828, 6.0], [5.295, 3.124, 12.482], [6.409, 1.738, 10.498], [0.179, 8.973, 5.853], [4.008, 6.889, 5.016], [3.392, 2.081, 8.305], [5.607, 4.732, 5.387], [1.241, 3.957, 11.023], [7.649, 8.38, 6.192], [3.836, 6.4, 8.16], [9.908, 4.815, 5.881], [5.872, 1.86, 5.737], [9.395, 10.148, 10.911], [5.21, 6.528, 7.309], [1.55, 7.751, 9.48], [9.141, 3.898, 12.926], [7.77, 8.082, 7.802], [4.329, 7.068, 11.217], [9.671, 6.75, 9.372], [9.162, 8.438, 5.554], [3.307, 0.58, 7.682], [8.216, 6.833, 8.705], [9.898, 0.22, 12.324], [10.494, 3.92, 12.026], [0.934, 4.253, 5.776], [2.659, 3.798, 11.835], [4.21, 3.451, 8.568], [7.179, 0.771, 9.457], [1.24, 9.019, 13.676], [1.126, 9.169, 8.863], [6.857, 8.521, 10.573], [0.987, 2.714, 5.154], [4.584, 3.512, 10.103], [1.383, 4.032, 7.305], [1.86, 5.415, 5.143], [4.829, 0.07, 7.43], [1.093, 2.882, 9.804], [8.692, 0.767, 9.995], [2.594, 0.757, 6.227], [7.766, 3.491, 6.222], [7.947, 3.306, 11.949], [0.278, 0.039, 5.347], [2.464, 6.873, 5.613], [5.604, 8.068, 11.516], [0.528, 1.597, 7.536], [0.534, 6.792, 10.27], [1.073, 1.298, 6.006], [4.997, 5.015, 16.931], [9.87, 5.432, 16.729], [2.046, 5.344, 19.156], [2.653, 8.851, 22.518], [1.183, 8.854, 21.124], [2.967, 3.615, 18.8], [9.153, 8.862, 20.917], [2.655, 1.849, 22.517], [4.176, 8.764, 18.763], [2.505, 10.302, 19.188], [10.153, 10.051, 18.808], [1.507, 10.602, 22.938], [5.42, 3.224, 19.37], [2.654, 5.347, 22.515], [10.571, 3.6, 21.402], [4.785, 2.118, 17.163], [7.908, 5.352, 22.502], [3.952, 7.1, 22.888], [5.317, 7.101, 21.412], [3.641, 1.534, 18.873], [3.951, 10.6, 22.893], [3.502, 10.51, 14.914], [5.812, 8.694, 14.547], [2.156, 1.725, 17.322], [9.154, 1.851, 20.92], [7.732, 1.097, 18.395], [1.186, 5.35, 21.119], [5.315, 10.601, 21.414], [3.494, 3.78, 16.782], [0.523, 6.176, 14.274], [9.439, 3.248, 14.371], [5.314, 7.137, 19.344], [3.9, 8.855, 20.932], [2.91, 9.074, 17.134], [0.159, 0.642, 15.11], [2.086, 5.317, 17.076], [2.651, 7.329, 19.054], [6.429, 8.852, 21.118], [5.318, 3.6, 21.411], [8.44, 4.751, 15.463], [0.228, 6.976, 19.279], [6.431, 1.849, 21.125], [7.311, 3.235, 16.049], [10.572, 7.101, 21.4], [8.233, 9.632, 18.629], [9.204, 7.104, 22.87], [6.761, 10.599, 22.936], [7.906, 8.852, 22.503], [9.157, 5.353, 20.917], [1.248, 8.767, 18.454], [1.507, 3.601, 22.938], [9.202, 10.604, 22.88], [3.903, 1.848, 20.931], [5.123, 10.552, 19.213], [3.981, 8.644, 15.464], [0.214, 4.173, 19.195], [7.909, 1.85, 22.508], [10.569, 10.604, 21.405], [3.951, 3.597, 22.887], [2.079, 1.226, 15.462], [9.239, 5.654, 18.714], [6.431, 5.352, 21.117], [6.762, 3.605, 22.933], [1.51, 7.098, 22.933], [0.548, 7.996, 16.71], [9.202, 3.603, 22.873], [6.25, 6.373, 17.743], [3.903, 5.347, 20.931], [6.636, 2.728, 17.929], [1.185, 1.852, 21.123], [6.763, 7.103, 22.931], [7.814, 9.444, 16.743], [7.356, 8.341, 15.354], [1.551, 7.321, 13.209], [8.262, 1.412, 14.993], [10.46, 1.914, 18.436], [1.067, 6.469, 15.964], [0.304, 7.205, 11.797], [8.768, 8.809, 14.289], [2.702, 7.188, 14.947], [10.183, 9.87, 13.914], [8.447, 5.289, 13.468], [5.104, 1.655, 14.48], [8.02, 7.361, 18.55], [3.065, 7.443, 12.105], [6.891, 1.187, 13.194], [7.045, 5.654, 11.838], [7.325, 6.514, 15.86], [7.53, 4.689, 18.232], [2.929, 2.947, 15.034]]}, "run_times": ["melt and quench of 2 cells with the learned potential PET-MAD, 64 runs (162 atoms): 1,758 to 5,861 s each on 4 vCPUs (AMD EPYC, Intel Xeon).", "r²SCAN relaxation, 127 runs (162 atoms): 90 to 885 s each on 16 vCPUs (AMD EPYC, Intel Xeon).", "HSE06 single point, 4 runs (162 atoms): 445 to 780 s each on 16 vCPUs (AMD EPYC, Intel Xeon)."]}